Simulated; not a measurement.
{"material": "amorphous SiO₂/largely crystalline HfO₂ with an oxide layer of 50% Ga and 50% Po", "family": "dipole layers between amorphous silica and largely crystalline hafnia", "design": {"dopant": "Ga", "codopant": "Po", "share": 50}, "added_cations_1e14_per_cm2": {"Ga": 3.63, "Po": 3.63}, "method": "Learned potentials made this structure. NEP89 quenched the two films, and PET-MAD relaxed them, and then, with every mass set to 25 u, melted the middle of the stack at 5000 K, held it at 3200 K for 4.5 ps, cooled it to 1400 K in 9 ps and then to 100 K, and relaxed it. r²SCAN at 500 eV (PAW, Γ point, dipole correction) then relaxed it for up to 12 steps, towards 0.12 eV/Å. Atoms tagged 0 stayed where the potentials put them, and those tagged 2 moved as one body. The undoped stacks' and crystalline oxides' values were calculated beforehand in the DFT code, with the same PAW files. A threshold shift is the vacuum step of a blank, which is the same stack with a layer of HfO₂, less this stack's.", "check_against_measurements": "This method missed its check: for six elements, differences between mean shifts were 0.32 V off, where 0.25 was allowed and predicting no change gives 0.44. That supports a large change's direction, and not its size. The other quantities are unchecked. No measured shift was compared for Ga. No measured shift was compared for Po.", "limits": "There is no silicon channel, gate metal or fixed charge, and the layer was put at the interface by hand. The potentials have no explicit long-range electrostatics. PET-MAD's energies favour large dipoles more than r²SCAN's do, so it probably exaggerates differences between layers. The slab's free faces can set its gap. The melt's height is fixed by an assumed volume for each oxide, which the added thickness mostly repeats.", "note": "This is one small glass. Its step scatters from glass to glass by 0.6 to 1.2 V, depending on the layer, so only the mean of many is a prediction. A state's shares are as the DFT code divides it among the atoms, and another division would give other shares.", "zero_of_the_shifts": "The blank only adds HfO₂ to HfO₂, which should shift nothing, yet its vacuum step lies 0.26 ± 0.05 V from that of the stack with no layer, for an unknown cause. So the zero of these shifts is unsure by about that much, and those from the blank were mostly more negative than the measured ones.", "threshold_shift_of_all_cells_V": {"mean": -0.516, "standard_error": 0.066, "cells": 127, "mean_from_the_stack_with_no_layer": -0.252}, "r2SCAN": {"vacuum_step_hafnia_less_silica_eV": -1.382, "slab_gap_eV": 3.415, "highest_filled_state_shares": {"Si": 0.0, "O": 0.95, "Hf": 0.05, "Po": 0.0, "Ga": 0.0}, "lowest_empty_state_shares": {"Si": 0.01, "O": 0.47, "Hf": 0.03, "Po": 0.47, "Ga": 0.03}, "threshold_shift_V": -0.223, "largest_force_left_eV_per_angstrom": 0.069, "dopants": {"Ga": {"effective_coordination_number": 4.3, "oxygen_bond_angstrom": 1.889, "share_of_its_oxygens_on_Si": 0.39, "share_of_its_oxygens_on_Hf": 0.44}, "Po": {"effective_coordination_number": 3.24, "oxygen_bond_angstrom": 2.058, "share_of_its_oxygens_on_Si": 0.18, "share_of_its_oxygens_on_Hf": 0.45}}, "Si_O_Si_bridges": 40, "oxygens_on_one_Si": 16, "O_O_bonds": 0}, "structure_from_the_learned_potentials": {"cell_angstrom": [10.5, 10.5, 29.0], "elements": "Si Si O O Si O O Si O Si Si Si O O O O Si Si O O O O Si O O O O O Si O Si O O O O O Si O Si O Si O O O O O O O O O Si O Si Si Si Si O Si O O O O O Si Si O O O O O O Si O Hf O Hf O O O O O O O O O Hf O Hf Hf O O O O O O Hf Hf O Hf Hf O O O O O O Hf Hf O Hf Hf Hf O O Hf O Hf O O Hf O Hf O O Hf Hf O Hf O O O O O O Hf O O O O Hf O Hf O O O Po O Ga O O O O O Po Ga O Ga O O O Ga O O Po Po O", "tags": "0110000100011010001011010101101001010110101110000001011100011110110101012221211111212112122112121111211222211121222122222222121122211122112211111111111111111111111111", "positions_angstrom": [[4.136, 7.156, 6.345], [8.621, 4.989, 16.7], [7.565, 3.507, 11.288], [8.192, 3.64, 8.663], [0.783, 10.255, 5.997], [3.46, 0.611, 9.029], [5.888, 6.121, 8.564], [4.046, 6.596, 11.784], [10.328, 5.417, 7.942], [1.398, 2.364, 6.491], [1.23, 7.497, 5.916], [7.77, 10.25, 12.279], [8.89, 6.569, 16.824], [1.045, 3.868, 6.067], [2.864, 2.75, 10.468], [9.166, 0.664, 8.862], [3.33, 0.616, 7.422], [4.938, 7.411, 8.96], [6.532, 9.916, 13.281], [4.761, 0.127, 6.882], [7.237, 0.935, 11.271], [9.584, 3.476, 13.08], [5.347, 4.935, 7.542], [2.693, 7.429, 12.274], [4.253, 4.158, 8.451], [8.314, 9.002, 11.369], [7.31, 9.97, 7.098], [1.164, 6.286, 9.969], [9.719, 8.316, 10.951], [4.71, 5.647, 6.226], [8.701, 3.76, 10.192], [0.608, 2.029, 7.872], [0.932, 1.259, 5.362], [1.11, 0.916, 10.111], [3.703, 7.352, 7.904], [3.967, 5.068, 11.085], [5.804, 9.42, 7.166], [5.367, 2.77, 10.396], [9.351, 3.041, 14.63], [8.168, 1.87, 6.717], [10.438, 1.563, 9.264], [9.794, 10.191, 6.593], [7.392, 2.008, 17.754], [8.503, 0.001, 16.13], [5.029, 6.6, 13.074], [0.265, 6.257, 5.473], [1.03, 7.616, 7.546], [5.348, 8.243, 6.098], [2.071, 10.156, 7.015], [5.714, 8.797, 8.67], [7.937, 3.423, 7.09], [9.948, 2.705, 10.304], [8.584, 0.428, 7.34], [2.69, 1.094, 10.342], [4.132, 3.775, 10.086], [0.21, 5.788, 11.213], [6.418, 3.913, 6.913], [10.377, 4.962, 6.38], [2.784, 7.264, 5.488], [4.573, 7.471, 10.516], [10.087, 7.066, 11.999], [9.388, 5.152, 10.542], [5.758, 2.292, 12.991], [0.256, 6.779, 8.711], [6.455, 2.345, 11.539], [0.123, 1.987, 14.741], [2.973, 2.084, 6.792], [9.596, 7.7, 9.411], [0.846, 8.879, 5.146], [1.143, 4.845, 12.111], [8.918, 4.305, 6.135], [7.448, 1.299, 16.289], [3.654, 0.149, 23.79], [10.274, 7.146, 22.327], [6.14, 1.897, 22.026], [8.732, 5.167, 19.789], [6.138, 5.396, 22.034], [4.843, 7.2, 20.112], [1.767, 9.291, 18.846], [7.521, 3.466, 19.877], [7.015, 5.803, 19.089], [5.997, 0.798, 15.799], [0.889, 8.895, 22.034], [7.061, 4.58, 16.743], [0.887, 5.397, 22.04], [0.821, 7.427, 18.592], [10.087, 0.103, 20.143], [2.361, 1.897, 23.418], [3.549, 8.858, 19.725], [8.903, 3.645, 23.795], [8.864, 1.902, 21.831], [9.451, 4.432, 18.001], [7.515, 0.212, 19.866], [3.616, 1.904, 21.834], [4.337, 8.545, 17.918], [10.274, 3.646, 22.323], [3.692, 2.027, 19.628], [1.856, 3.637, 16.699], [0.898, 3.388, 18.482], [8.651, 1.799, 19.589], [6.139, 8.896, 22.031], [0.53, 9.21, 11.013], [10.097, 3.561, 20.22], [3.615, 8.894, 21.838], [3.652, 3.646, 23.793], [8.861, 5.396, 21.838], [2.36, 5.395, 23.423], [8.622, 9.132, 19.747], [4.62, 2.532, 17.92], [10.207, 10.394, 14.747], [2.36, 8.895, 23.422], [5.71, 7.094, 18.111], [8.903, 0.149, 23.785], [8.901, 7.146, 23.797], [7.609, 8.895, 23.419], [7.286, 8.415, 18.338], [10.277, 0.147, 22.318], [6.462, 3.645, 23.844], [3.612, 5.396, 21.837], [7.611, 1.897, 23.415], [3.651, 7.146, 23.791], [5.027, 0.147, 22.32], [6.464, 0.148, 23.844], [1.212, 3.645, 23.85], [3.237, 5.407, 19.715], [7.609, 5.395, 23.422], [9.786, 8.984, 18.028], [6.112, 3.796, 18.418], [1.214, 0.147, 23.845], [1.211, 7.148, 23.854], [6.461, 7.147, 23.847], [2.348, 3.599, 19.92], [4.416, 0.167, 20.142], [2.036, 1.506, 18.628], [5.023, 3.646, 22.319], [8.863, 8.892, 21.836], [4.859, 3.74, 20.199], [2.284, 7.216, 20.029], [0.889, 1.898, 22.031], [5.024, 7.144, 22.321], [3.409, 8.437, 15.028], [8.264, 8.4, 16.529], [4.54, 5.356, 18.083], [1.27, 10.446, 16.307], [9.798, 8.426, 15.128], [1.395, 7.441, 14.717], [9.08, 0.205, 13.168], [2.027, 9.171, 12.011], [1.396, 5.459, 18.613], [10.076, 1.738, 18.105], [3.687, 0.734, 14.495], [6.215, 7.505, 16.029], [9.756, 7.092, 20.02], [3.519, 3.855, 15.679], [0.677, 0.203, 18.279], [2.512, 3.592, 13.919], [5.513, 0.785, 13.992], [1.398, 7.494, 16.688], [9.466, 4.433, 15.435], [3.481, 5.874, 15.371], [4.83, 7.106, 14.813], [3.026, 0.176, 11.62], [1.268, 9.382, 13.769], [1.05, 2.897, 12.702], [3.358, 10.213, 16.211], [8.012, 2.307, 15.116]]}, "structure_after_r2SCAN": {"cell_angstrom": [10.5, 10.5, 29.0], "elements": "Si Si O O Si O O Si O Si Si Si O O O O Si Si O O O O Si O O O O O Si O Si O O O O O Si O Si O Si O O O O O O O O O Si O Si Si Si Si O Si O O O O O Si Si O O O O O O Si O Hf O Hf O O O O O O O O O Hf O Hf Hf O O O O O O Hf Hf O Hf Hf O O O O O O Hf Hf O Hf Hf Hf O O Hf O Hf O O Hf O Hf O O Hf Hf O Hf O O O O O O Hf O O O O Hf O Hf O O O Po O Ga O O O O O Po Ga O Ga O O O Ga O O Po Po O", "tags": "0110000100011010001011010101101001010110101110000001011100011110110101012221211111212112122112121111211222211121222122222222121122211122112211111111111111111111111111", "positions_angstrom": [[4.136, 7.156, 6.345], [8.702, 4.663, 16.546], [7.525, 3.494, 11.274], [8.192, 3.64, 8.663], [0.783, 10.255, 5.997], [3.46, 0.611, 9.029], [5.888, 6.121, 8.564], [4.064, 6.537, 11.74], [10.328, 5.417, 7.942], [1.398, 2.364, 6.491], [1.23, 7.497, 5.916], [7.75, 10.173, 12.2], [8.983, 6.242, 16.647], [1.045, 3.868, 6.067], [2.86, 2.726, 10.459], [9.166, 0.664, 8.862], [3.33, 0.616, 7.422], [4.938, 7.411, 8.96], [6.463, 9.802, 13.112], [4.761, 0.127, 6.882], [7.277, 0.923, 11.241], [9.575, 3.167, 12.933], [5.347, 4.935, 7.542], [2.695, 7.338, 12.215], [4.253, 4.158, 8.451], [8.293, 8.969, 11.244], [7.31, 9.97, 7.098], [1.141, 6.254, 9.974], [9.719, 8.304, 10.902], [4.71, 5.647, 6.226], [8.678, 3.756, 10.196], [0.608, 2.029, 7.872], [0.932, 1.259, 5.362], [1.096, 0.93, 10.133], [3.703, 7.352, 7.904], [3.965, 5.02, 11.05], [5.804, 9.42, 7.166], [5.356, 2.709, 10.372], [9.4, 2.732, 14.482], [8.168, 1.87, 6.717], [10.434, 1.567, 9.255], [9.794, 10.191, 6.593], [7.494, 1.674, 17.619], [8.572, -0.32, 16.025], [5.081, 6.516, 12.987], [0.265, 6.257, 5.473], [1.03, 7.616, 7.546], [5.348, 8.243, 6.098], [2.071, 10.156, 7.015], [5.714, 8.797, 8.67], [7.937, 3.423, 7.09], [9.954, 2.729, 10.275], [8.584, 0.428, 7.34], [2.687, 1.068, 10.336], [4.139, 3.735, 10.063], [0.175, 5.778, 11.214], [6.418, 3.913, 6.913], [10.377, 4.962, 6.38], [2.784, 7.264, 5.488], [4.566, 7.46, 10.503], [10.087, 7.08, 11.985], [9.337, 5.154, 10.57], [5.736, 2.197, 12.968], [0.256, 6.779, 8.711], [6.448, 2.3, 11.521], [0.208, 1.734, 14.606], [2.973, 2.084, 6.792], [9.579, 7.674, 9.38], [0.846, 8.879, 5.146], [1.048, 4.823, 12.166], [8.918, 4.305, 6.135], [7.518, 0.969, 16.16], [3.778, -0.243, 23.621], [10.398, 6.755, 22.158], [6.264, 1.505, 21.858], [8.839, 4.793, 19.634], [6.262, 5.004, 21.865], [4.967, 6.816, 19.934], [1.884, 8.921, 18.698], [7.631, 3.101, 19.735], [7.131, 5.43, 18.924], [6.065, 0.476, 15.684], [1.013, 8.503, 21.865], [7.141, 4.252, 16.587], [1.011, 5.006, 21.871], [0.938, 7.049, 18.443], [10.208, -0.277, 19.973], [2.485, 1.506, 23.25], [3.663, 8.476, 19.562], [9.027, 3.254, 23.626], [8.988, 1.51, 21.662], [9.548, 4.088, 17.828], [7.64, -0.161, 19.703], [3.741, 1.512, 21.666], [4.452, 8.191, 17.753], [10.398, 3.255, 22.155], [3.802, 1.641, 19.463], [2.018, 3.287, 16.542], [1.012, 3.025, 18.305], [8.759, 1.438, 19.446], [6.263, 8.504, 21.862], [0.551, 9.176, 10.936], [10.212, 3.186, 20.043], [3.739, 8.503, 21.669], [3.776, 3.254, 23.624], [8.985, 5.004, 21.669], [2.484, 5.004, 23.254], [8.729, 8.749, 19.598], [4.74, 2.142, 17.765], [10.268, 10.188, 14.657], [2.484, 8.503, 23.253], [5.813, 6.719, 17.958], [9.027, -0.242, 23.616], [9.025, 6.755, 23.628], [7.733, 8.503, 23.25], [7.393, 8.029, 18.21], [10.401, -0.245, 22.149], [6.586, 3.254, 23.675], [3.736, 5.004, 21.668], [7.735, 1.506, 23.246], [3.776, 6.754, 23.623], [5.151, -0.244, 22.151], [6.588, -0.243, 23.676], [1.336, 3.253, 23.682], [3.35, 5.02, 19.551], [7.733, 5.004, 23.253], [9.884, 8.624, 17.878], [6.22, 3.418, 18.27], [1.338, -0.244, 23.676], [1.335, 6.757, 23.685], [6.585, 6.755, 23.678], [2.462, 3.213, 19.734], [4.52, -0.219, 19.966], [2.154, 1.114, 18.449], [5.147, 3.254, 22.15], [8.987, 8.501, 21.667], [4.971, 3.362, 20.029], [2.409, 6.828, 19.863], [1.013, 1.507, 21.862], [5.148, 6.753, 22.152], [3.471, 8.26, 14.938], [8.354, 8.066, 16.397], [4.642, 4.976, 17.908], [1.331, 10.131, 16.21], [9.907, 8.163, 14.991], [1.411, 7.282, 14.593], [9.061, 0.01, 13.127], [2.054, 9.082, 11.934], [1.505, 5.085, 18.453], [10.176, 1.384, 17.954], [3.698, 0.626, 14.524], [6.331, 7.221, 15.888], [9.866, 6.713, 19.849], [3.621, 3.611, 15.486], [0.751, -0.173, 18.183], [2.533, 3.458, 13.788], [5.487, 0.636, 13.913], [1.494, 7.161, 16.544], [9.534, 4.128, 15.268], [3.592, 5.62, 15.239], [4.879, 6.916, 14.744], [3.017, 0.135, 11.604], [1.317, 9.231, 13.672], [1.077, 2.836, 12.55], [3.398, 9.984, 16.157], [8.076, 1.987, 14.996]]}, "run_times": ["melt and quench of 2 cells with the learned potential PET-MAD, 64 runs (166 atoms): 2,006 to 6,921 s each on 4 vCPUs (AMD EPYC, Intel Xeon).", "r²SCAN relaxation, 128 runs (166 atoms): 451 to 1,874 s each on 16 vCPUs (AMD EPYC, Intel Xeon).", "HSE06 single point, 4 runs (166 atoms): 658 to 1,834 s each on 16 vCPUs (AMD EPYC, Intel Xeon)."]}